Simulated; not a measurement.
{"material": "amorphous SiO₂/largely crystalline HfO₂ with an oxide layer of 50% Ag and 50% Y, at 10.9×10¹⁴ cations/cm²", "family": "thinner and thicker dipole layers between amorphous silica and largely crystalline hafnia", "design": {"dopant": "Ag", "codopant": "Y", "share": 50, "cations": 12}, "added_cations_1e14_per_cm2": {"Ag": 5.44, "Y": 5.44}, "method": "Learned potentials made this structure. NEP89 quenched the two films, and PET-MAD relaxed them, and then, with every mass set to 25 u, melted the middle of the stack at 5000 K, held it at 3200 K for 4.5 ps, cooled it to 1400 K in 9 ps and then to 100 K, and relaxed it. r²SCAN at 500 eV (PAW, Γ point, dipole correction) then relaxed it for up to 12 steps, towards 0.12 eV/Å. Atoms tagged 0 stayed where the potentials put them, and those tagged 2 moved as one body. The undoped stacks' and crystalline oxides' values were calculated beforehand in the DFT code, with the same PAW files. A threshold shift is the vacuum step of a blank, which is the same stack with a layer of HfO₂, less this stack's. The blank's layer has as many cations as this one. What HSE06 adds to the blank is taken from a blank with eight. No cell was tested for whether bonds still join the silica to the hafnia.", "check_against_measurements": "At this dose the method failed its check. With La, Al and Y, mean shifts from the blank were 0.37 V off, where predicting no shift gives 0.29, though the three came out in the measured order. From the stack with no layer, which wasn't the check's zero, they were 0.20 V off. The measured values were interpolated or scaled from other doses, and the other elements and quantities are unchecked at this one. No measured shift was compared for Ag. Measured with Y alone, in other stacks: −0.14 V for 0.1 nm of its oxide, and −0.22 V for 0.7 nm (Zheng et al., IEEE Transactions on Electron Devices, 2022).", "limits": "There is no silicon channel, gate metal or fixed charge, and the layer was put at the interface by hand. The potentials have no explicit long-range electrostatics. PET-MAD's energies favour large dipoles more than r²SCAN's do, so it probably exaggerates differences between layers. The slab's free faces can set its gap. The melt's height is fixed by an assumed volume for each oxide, which the added thickness mostly repeats.", "note": "This is one small glass. Its step scatters from glass to glass by 0.6 to 1.2 V, depending on the layer, so only the mean of many is a prediction. A state's shares are as the DFT code divides it among the atoms, and another division would give other shares.", "zero_of_the_shifts": "The blank only adds HfO₂ to HfO₂, which should shift nothing, yet its vacuum step lies 0.41 ± 0.05 V from that of the stack with no layer, for an unknown cause. So the zero of these shifts is unsure by about that much, and those from the blank were mostly more negative than the measured ones.", "threshold_shift_of_all_cells_V": {"mean": -1.019, "standard_error": 0.088, "cells": 117, "mean_from_the_stack_with_no_layer": -0.579}, "r2SCAN": {"vacuum_step_hafnia_less_silica_eV": -0.49, "slab_gap_eV": 2.187, "highest_filled_state_shares": {"Si": 0.01, "O": 0.43, "Hf": 0.01, "Ag": 0.54, "Y": 0.01}, "lowest_empty_state_shares": {"Si": 0.03, "O": 0.37, "Hf": 0.01, "Ag": 0.57, "Y": 0.03}, "threshold_shift_V": -1.307, "largest_force_left_eV_per_angstrom": 0.075, "dopants": {"Ag": {"effective_coordination_number": 2.44, "oxygen_bond_angstrom": 2.207, "share_of_its_oxygens_on_Si": 0.67, "share_of_its_oxygens_on_Hf": 0.33}, "Y": {"effective_coordination_number": 5.12, "oxygen_bond_angstrom": 2.249, "share_of_its_oxygens_on_Si": 0.56, "share_of_its_oxygens_on_Hf": 0.52}}, "Si_O_Si_bridges": 40, "oxygens_on_one_Si": 16, "O_O_bonds": 0}, "structure_from_the_learned_potentials": {"cell_angstrom": [10.5, 10.5, 31.0], "elements": "Si O Si O O O O Si Si Si O Si Si O O O O O Si O O O Si Si O O Si O O Si Si O Si O O O O O Si O O Si O O O O O Si Si O O O O Si Si O O O O O O Si Si O O O O Si O Si O O O Hf Hf O Hf Hf O Hf Hf O O O O O O O O O Hf Hf Hf O O O O O O O Hf Hf Hf Hf O O O O Hf O O O Hf O O Hf O O O O O Hf O O O O O Hf O O O O Hf O Hf Hf Hf Hf O O O O O Hf O Ag Ag Y Y O Ag O O Y Ag O Ag O O O Y O O O Ag O Y Y", "tags": "111110010000110110011101010101100001001110000101001011000001110010111011222111211211211111222111121211121212111112122212112122121112111112111221111111111111111111111111", "positions_angstrom": [[6.408, 6.88, 10.076], [9.023, 9.241, 12.668], [1.757, 4.356, 11.056], [1.018, 9.792, 12.408], [7.174, 0.347, 10.13], [4.228, 0.771, 6.4], [3.615, 0.023, 8.754], [10.034, 6.014, 10.429], [8.544, 1.323, 6.516], [1.654, 8.799, 7.02], [7.317, 7.693, 6.497], [6.32, 3.353, 6.552], [9.27, 7.645, 12.843], [6.97, 3.141, 10.57], [10.498, 6.438, 8.941], [6.758, 5.764, 11.21], [9.24, 7.114, 11.295], [3.289, 8.769, 6.851], [4.272, 9.977, 7.369], [6.8, 8.32, 10.674], [8.973, 4.577, 19.252], [8.274, 6.989, 13.961], [1.027, 1.058, 6.231], [5.745, 3.054, 9.511], [3.034, 5.487, 8.417], [4.62, 2.064, 10.003], [7.544, 6.204, 7.139], [0.17, 7.272, 13.57], [8.376, 9.32, 8.38], [3.984, 0.858, 10.838], [7.687, 4.443, 11.231], [3.107, 3.1, 7.526], [0.102, 6.146, 7.361], [7.594, 2.522, 5.967], [7.888, 10.376, 6.1], [9.99, 1.297, 12.7], [9.104, 5.886, 6.832], [1.35, 9.315, 8.562], [2.851, 0.633, 16.176], [9.76, 0.028, 10.373], [0.861, 5.685, 11.253], [2.081, 4.222, 8.061], [1.308, 1.248, 7.836], [0.946, 4.78, 7.054], [2.177, 1.953, 5.453], [1.353, 3.372, 12.263], [8.712, 1.345, 8.16], [6.371, 9.822, 11.145], [7.343, 9.203, 7.1], [6.665, 4.953, 6.559], [7.936, 4.046, 12.787], [1.139, 9.95, 5.973], [4.779, 9.956, 10.824], [4.011, 5.526, 9.701], [8.544, 0.18, 9.284], [5.803, 9.532, 7.492], [6.145, 2.661, 8.03], [0.892, 7.412, 6.711], [7.179, 6.339, 8.718], [9.076, 4.683, 10.429], [1.487, 3.749, 9.53], [10.024, 10.323, 12.006], [2.012, 0.276, 8.948], [4.918, 3.121, 5.715], [3.285, 4.938, 11.031], [10.025, 1.533, 5.871], [2.287, 0.819, 10.478], [4.037, 6.492, 15.733], [5.206, 4.532, 9.343], [3.613, 2.255, 6.226], [4.782, 6.935, 9.869], [6.64, 10.304, 12.636], [2.033, 9.603, 23.698], [9.039, 7.932, 24.829], [0.3, 5.495, 23.22], [0.354, 6.132, 21.234], [9.107, 2.582, 22.631], [9.846, 6.471, 15.459], [9.048, 4.506, 23.726], [1.892, 7.87, 21.14], [3.815, 5.711, 19.232], [7.29, 6.687, 24.956], [7.366, 2.854, 18.232], [5.448, 4.649, 19.412], [5.537, 1.539, 24.403], [1.982, 7.05, 19.3], [9.726, 7.307, 19.197], [5.413, 10.02, 19.89], [4.969, 7.461, 19.168], [7.337, 3.622, 22.111], [3.78, 0.204, 24.236], [7.281, 0.203, 24.247], [5.536, 7.94, 24.822], [2.209, 4.34, 19.188], [3.793, 3.589, 22.177], [8.976, 2.464, 15.55], [2.358, 2.17, 16.59], [3.791, 9.126, 25.539], [0.119, 8.844, 21.514], [9.04, 1.536, 24.419], [8.932, 7.782, 20.984], [8.893, 3.637, 17.197], [0.292, 5.5, 19.159], [3.8, 5.498, 23.219], [3.524, 1.176, 18.701], [2.038, 1.54, 24.401], [7.35, 6.138, 21.202], [2.028, 7.033, 23.022], [7.131, 3.906, 19.973], [3.881, 1.073, 22.362], [0.289, 4.758, 14.858], [6.008, 2.138, 20.578], [2.043, 2.636, 22.62], [5.55, 4.512, 23.716], [0.302, 3.585, 22.184], [0.278, 0.202, 24.246], [5.53, 7.032, 23.016], [3.789, 6.685, 24.959], [7.177, 8.864, 21.363], [0.285, 9.122, 25.547], [2.388, 9.708, 16.886], [7.238, 0.344, 20.528], [7.279, 9.124, 25.547], [10.411, 8.414, 15.951], [2.049, 4.51, 23.717], [0.29, 6.681, 24.965], [3.775, 6.258, 21.265], [7.304, 5.496, 23.218], [8.444, 5.326, 16.316], [3.614, 5.811, 17.212], [7.223, 0.987, 22.443], [5.538, 9.604, 23.687], [3.524, 0.267, 20.47], [0.366, 3.651, 17.696], [1.808, 2.303, 18.642], [5.4, 7.911, 21.07], [5.521, 2.596, 22.591], [2.035, 7.935, 24.827], [1.846, 9.677, 19.955], [8.896, 9.8, 19.876], [0.24, 1.064, 22.445], [9.042, 7.028, 23.021], [9.033, 9.599, 23.701], [0.031, 0.31, 20.497], [7.003, 9.642, 17.108], [6.221, 2.102, 12.919], [5.65, 1.922, 17.402], [5.028, 9.205, 17.62], [0.759, 8.531, 17.952], [4.485, 0.52, 16.162], [8.028, 0.674, 16.173], [0.373, 0.943, 18.626], [2.234, 0.406, 14.678], [1.537, 8.716, 14.512], [7.379, 8.316, 15.456], [4.47, 5.172, 14.924], [5.607, 10.369, 14.449], [3.689, 8.886, 21.485], [4.961, 7.782, 15.943], [1.939, 1.781, 20.688], [1.929, 4.615, 16.257], [2.548, 6.903, 15.166], [0.579, 6.199, 17.206], [8.912, 1.772, 20.712], [6.3, 4.773, 14.062], [3.949, 1.382, 12.361], [1.869, 1.309, 12.772], [9.731, 3.237, 13.689]]}, "structure_after_r2SCAN": {"cell_angstrom": [10.5, 10.5, 31.0], "elements": "Si O Si O O O O Si Si Si O Si Si O O O O O Si O O O Si Si O O Si O O Si Si O Si O O O O O Si O O Si O O O O O Si Si O O O O Si Si O O O O O O Si Si O O O O Si O Si O O O Hf Hf O Hf Hf O Hf Hf O O O O O O O O O Hf Hf Hf O O O O O O O Hf Hf Hf Hf O O O O Hf O O O Hf O O Hf O O O O O Hf O O O O O Hf O O O O Hf O Hf Hf Hf Hf O O O O O Hf O Ag Ag Y Y O Ag O O Y Ag O Ag O O O Y O O O Ag O Y Y", "tags": "111110010000110110011101010101100001001110000101001011000001110010111011222111211211211111222111121211121212111112122212112122121112111112111221111111111111111111111111", "positions_angstrom": [[6.404, 6.894, 10.071], [8.985, 9.28, 12.607], [1.751, 4.374, 11.052], [0.997, 9.817, 12.37], [7.173, 0.349, 10.125], [4.228, 0.771, 6.4], [3.615, 0.023, 8.754], [10.024, 6.027, 10.427], [8.544, 1.323, 6.516], [1.654, 8.799, 7.02], [7.317, 7.693, 6.497], [6.32, 3.353, 6.552], [9.222, 7.687, 12.799], [6.966, 3.155, 10.572], [10.498, 6.438, 8.941], [6.744, 5.774, 11.202], [9.221, 7.144, 11.254], [3.289, 8.769, 6.851], [4.272, 9.977, 7.369], [6.791, 8.332, 10.671], [8.893, 4.638, 19.168], [8.21, 7.043, 13.903], [1.027, 1.058, 6.231], [5.745, 3.061, 9.511], [3.034, 5.487, 8.417], [4.619, 2.068, 9.993], [7.544, 6.204, 7.139], [0.122, 7.31, 13.517], [8.376, 9.32, 8.38], [3.986, 0.867, 10.833], [7.678, 4.46, 11.235], [3.107, 3.1, 7.526], [0.102, 6.146, 7.361], [7.594, 2.522, 5.967], [7.888, 10.376, 6.1], [9.968, 1.322, 12.659], [9.104, 5.886, 6.832], [1.35, 9.315, 8.562], [2.779, 0.675, 16.134], [9.776, 0.051, 10.341], [0.856, 5.703, 11.241], [2.081, 4.222, 8.061], [1.308, 1.248, 7.836], [0.946, 4.78, 7.054], [2.177, 1.953, 5.453], [1.341, 3.389, 12.246], [8.712, 1.345, 8.16], [6.364, 9.835, 11.146], [7.343, 9.203, 7.1], [6.665, 4.953, 6.559], [7.918, 4.073, 12.79], [1.139, 9.95, 5.973], [4.773, 9.963, 10.815], [4.011, 5.532, 9.699], [8.544, 0.18, 9.284], [5.803, 9.532, 7.492], [6.145, 2.661, 8.03], [0.892, 7.412, 6.711], [7.179, 6.339, 8.718], [9.068, 4.697, 10.432], [1.489, 3.753, 9.528], [10.011, 10.351, 11.976], [2.012, 0.276, 8.948], [4.918, 3.121, 5.715], [3.281, 4.953, 11.027], [10.025, 1.533, 5.871], [2.292, 0.829, 10.466], [3.967, 6.531, 15.649], [5.2, 4.536, 9.337], [3.613, 2.255, 6.226], [4.781, 6.944, 9.853], [6.611, 10.334, 12.63], [1.944, 9.64, 23.604], [8.95, 7.968, 24.735], [0.211, 5.532, 23.126], [0.288, 6.165, 21.138], [9.016, 2.621, 22.547], [9.802, 6.496, 15.387], [8.96, 4.542, 23.632], [1.801, 7.912, 21.056], [3.737, 5.764, 19.149], [7.201, 6.724, 24.862], [7.264, 2.934, 18.153], [5.37, 4.714, 19.361], [5.448, 1.576, 24.309], [1.903, 7.094, 19.212], [9.653, 7.358, 19.116], [5.307, 10.063, 19.823], [4.865, 7.518, 19.09], [7.247, 3.663, 22.034], [3.691, 0.241, 24.142], [7.192, 0.24, 24.153], [5.448, 7.977, 24.728], [2.137, 4.392, 19.08], [3.702, 3.632, 22.089], [8.902, 2.472, 15.528], [2.27, 2.214, 16.52], [3.703, 9.163, 25.445], [0.028, 8.882, 21.441], [8.951, 1.572, 24.325], [8.836, 7.834, 20.894], [8.807, 3.695, 17.144], [0.218, 5.543, 19.085], [3.711, 5.535, 23.125], [3.423, 1.201, 18.612], [1.95, 1.576, 24.307], [7.279, 6.166, 21.107], [1.939, 7.07, 22.928], [7.055, 3.971, 19.907], [3.784, 1.118, 22.271], [0.245, 4.782, 14.79], [5.924, 2.185, 20.492], [1.954, 2.679, 22.541], [5.461, 4.549, 23.622], [0.21, 3.625, 22.096], [0.19, 0.238, 24.152], [5.441, 7.069, 22.922], [3.7, 6.722, 24.865], [7.083, 8.908, 21.281], [0.196, 9.158, 25.453], [2.318, 9.747, 16.831], [7.141, 0.383, 20.432], [7.19, 9.161, 25.453], [10.349, 8.445, 15.88], [1.96, 4.546, 23.623], [0.201, 6.718, 24.871], [3.682, 6.311, 21.176], [7.216, 5.533, 23.124], [8.372, 5.351, 16.204], [3.572, 5.836, 17.126], [7.13, 1.017, 22.349], [5.449, 9.641, 23.593], [3.424, 0.308, 20.389], [0.279, 3.687, 17.633], [1.714, 2.35, 18.568], [5.299, 7.97, 20.993], [5.43, 2.634, 22.503], [1.947, 7.972, 24.733], [1.746, 9.716, 19.875], [8.808, 9.837, 19.803], [0.155, 1.11, 22.357], [8.953, 7.065, 22.927], [8.944, 9.636, 23.607], [-0.064, 0.353, 20.414], [6.9, 9.681, 17.109], [6.158, 2.163, 12.939], [5.51, 2.015, 17.373], [4.928, 9.238, 17.557], [0.679, 8.567, 17.884], [4.41, 0.571, 16.109], [7.923, 0.708, 16.172], [0.287, 0.989, 18.551], [2.168, 0.44, 14.636], [1.495, 8.752, 14.476], [7.302, 8.37, 15.415], [4.405, 5.225, 14.818], [5.554, 10.429, 14.423], [3.589, 8.941, 21.418], [4.872, 7.834, 15.854], [1.846, 1.829, 20.602], [1.868, 4.649, 16.214], [2.461, 6.921, 15.119], [0.5, 6.233, 17.13], [8.819, 1.82, 20.626], [6.269, 4.807, 14.063], [3.943, 1.394, 12.35], [1.852, 1.334, 12.736], [9.687, 3.23, 13.692]]}, "run_times": ["melt and quench of 2 cells with the learned potential PET-MAD, 64 runs (168 atoms): 2,908 to 5,626 s each on 4 vCPUs (AMD EPYC, Intel Xeon).", "r²SCAN relaxation, 120 runs (168 atoms): 112 to 866 s each on 16 vCPUs (AMD EPYC, Intel Xeon).", "HSE06 single point, 4 runs (168 atoms): 666 to 1,757 s each on 16 vCPUs (AMD EPYC, Intel Xeon)."]}